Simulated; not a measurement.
{"formula": "NbPt2Zn", "space_group": "P4/mmm", "property": "surface energy and work function", "of": {"face": "(1 0 1)", "terminations": ["Pt, with Nb at 0.63 Å beneath it as cut", "Zn, with Pt at 0.70 Å beneath it as cut"]}, "method": {"name": "r²SCAN on a slab", "program": "dft", "known_error": "In our r²SCAN tests, work functions were 0.2 eV too low on average and up to 0.7 (37 faces of 16 crystals), and five elements' mean surface energies within 21% of measurement; compounds' are untested."}, "notes": ["The surface stress is rough: in our test on one face of a metal, it went from 0.8 to 1.9 N/m with the mesh and the thickness.", "The slab's two sides differ, so its energy and stress are their means, and any pair of numbers is in the order of the terminations.", "The slab is bare and stoichiometric. A learned potential (PET-OMat) chose its cut and starting positions, from which r²SCAN relaxed it, with its middle held. A reconstruction may have been missed, and no other thickness was tried.", "The values leave out spin–orbit coupling."], "structure": {"cell": {"a": 2.842, "c": 7.508}, "sites": [["Nb", "1a", 0, 0, 0], ["Pt", "2h", 0.5, 0.5, 0.263], ["Zn", "1b", 0, 0, 0.5]], "relaxed_in": "r²SCAN", "starting_structure": "a calculated one from the Open Quantum Materials Database", "slab": {"atoms": 24, "thickness_A": 15.9, "surface_cell": {"a": 2.84, "b": 8.03, "gamma": 90.0}}}, "values": {"mean_surface_energy_J_per_m2": 2.18, "work_function_eV": [4.93, 4.41], "mean_tensile_surface_stress_averaged_over_directions_N_per_m": 2.7, "outer_atoms_move_out_from_slab_middle_A": [{"Pt": 0.02}, {"Zn": -0.08}]}, "ground_state": {"method": "r²SCAN", "program": "dft", "energy_above_hull_meV_per_atom": 0, "magnetic_order": "none"}, "notes_on_the_results": {"notes": ["The cut breaks 17.5 Nb–Pt (2.82 Å), 17.5 Pt–Zn (2.68 Å), 8.8 Pt–Pt (2.84 Å), 4.4 Nb–Nb (2.84 Å) and 4.4 Zn–Zn (2.84 Å) bonds per nm², for the two new faces together.", "Another cut of this face gives 2.14 J/m²."]}, "run_times": {"this_property": ["The learned potential PET-OMat, first guess at the structure, which DFT may not use (4 atoms): 11 s on 4 vCPUs (AMD EPYC).", "The learned potential PET-OMat, screening and relaxations of candidate slabs, 3 runs (at most 112 atoms): from 28 s (1 face) to 92 s (14 faces) on 16 vCPUs (AMD EPYC), summing to 2.6 min.", "r²SCAN relaxation in a fixed cell (8 atoms, 169 k-points, cell with vacuum, 4 steps): 29 s on 4 vCPUs (Intel Xeon).", "r²SCAN relaxation in a fixed cell, 5 runs (cell with vacuum): from 14 s (16 atoms, 91 k-points, 5 steps) to 2.1 min (48 atoms, 39 k-points, 8 steps) on 16 vCPUs, summing to 5.1 min.", "r²SCAN single point, 5 runs: from 23 s (4 atoms, 3,249 k-points) to 93 s (8 atoms, 1,900 k-points) on 4 vCPUs (Intel Xeon), summing to 4.0 min.", "r²SCAN single point, 6 runs: from 16 s (8 atoms, 1,710 k-points) to 2.2 min (48 atoms, 76 k-points, cell with vacuum) on 16 vCPUs, summing to 5.2 min.", "Together these used 3.7 vCPU-hours.", "These runs were for 6 cuts of its faces together."]}}